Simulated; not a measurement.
{"formula": "TiTe2", "space_group": "P-3m1", "property": "electron–phonon coupling and superconductivity", "method": {"name": "Harmonic phonons and their coupling to the electrons by linear response in r²SCAN, without spin–orbit coupling, and then the isotropic Eliashberg equations, with an assumed μ* of 0.13, the conventional value (arXiv:cond-mat/9604124), which we take at the phonons' root mean square energy", "program": "dft", "known_error": "In our tests on 39 superconductors it gave 0.3 to 5.5 times the measured transition temperature, and typically 1.3 times, on 20 its λ was typically 1.5 times the value inferred from experiment, and a few metals that hardly superconduct, or don't, got transitions of up to 12 K."}, "notes": ["The mesh of phonons stands for a supercell 11 Å wide. The electrons' smearing of 0.4 eV, with which the phonons were calculated, can hide a weak charge-density wave. For the sums over the Fermi surface, the phonons and their coupling were interpolated onto a much denser mesh.", "A transition temperature of zero means that none was found down to 0.1 K."], "caution": "Some of these results are doubtful; see the notes after them.", "structure": {"cell": {"a": 3.78, "c": 6.622}, "sites": [["Ti", "1a", 0, 0, 0], ["Te", "2d", "1/3", "2/3", 0.2565]], "relaxed_in": "r²SCAN+rVV10", "starting_structure": "a measured one from the Crystallography Open Database"}, "values": {"electron_phonon_coupling_lambda": 0.29, "lambda_by_the_element_that_moves": {"Ti": 0.11, "Te": 0.18}, "three_lowest_branches_share_of_lambda_percent": 20, "most_strongly_coupled_share_of_the_zone_that_gives_half_of_lambda_percent": 13, "superconducting_temperature_K": 0.0, "superconducting_temperature_at_other_mu_star_K": {"0.10": 0, "0.16": 0}, "superconducting_temperature_anisotropic_K": 0.0, "sommerfeld_coefficient_with_phonon_enhancement_mJ_per_K2_per_mol_of_formula_units": 3.6, "states_of_both_spins_at_fermi_level_per_eV_per_atom": 0.39, "plasma_energy_eV": 2.4, "root_mean_square_fermi_speed_1e6_m_per_s": 0.4, "coupling_weighted_logarithmic_mean_phonon_energy_meV": 14, "coupling_weighted_root_mean_square_phonon_energy_meV": 16, "lambda_times_mean_square_phonon_energy_meV2": 76, "phonon_energy_below_which_half_of_lambda_lies_meV": 15, "highest_phonon_energy_meV": 34}, "ground_state": {"method": "r²SCAN+rVV10", "program": "dft", "energy_above_hull_meV_per_atom": 0, "magnetic_order": "none"}, "notes_on_the_results": {"notes": ["The values aren't for the structure given, but for the one to which it relaxes again in r²SCAN without dispersion forces, where its volume is 5.5% larger and its cell's proportions change by 4%.", "The density of states is averaged over much less than 0.1 eV, and a mean over that range differs from it.", "With an eighth of the points on the mesh for the Fermi surface, λ comes out 2% higher. The full mesh's density of states is within 3% of the converged one. The phonons' own mesh wasn't refined. At q = (0.5, 0, 0) and q = (0.5, 0, 0.5) in the reciprocal axes of the cell that is given, where a distortion would double the primitive cell, the phonons are merely interpolated, so an instability there could be missed.", "The remaining notes are on the crystal's structure and ground state.", "Only estimates put some other structures of this formula higher, so one may still be lower. They rest on stored DFT results in the DFT code's r²SCAN, shifted by a fit to the scale of the DFT code's r²SCAN+rVV10. Only the shift depends on structures that a learned potential relaxed."]}, "run_times": {"this_property": ["r²SCAN single point (3 atoms, 144 k-points): 7 s on 4 vCPUs (AMD EPYC).", "r²SCAN relaxation (3 atoms, 576 k-points, 7 steps): 20 s on 4 vCPUs (AMD EPYC).", "r²SCAN relaxation (3 atoms, 3,000 k-points, 2 steps): 8 s on 16 vCPUs (AMD EPYC).", "r²SCAN DFPT electron–phonon coupling with its ground state, Boltzmann resistivity and Eliashberg equations (3 atoms, 486 k-points, 18-point q-mesh, 9,216-point fine k- and q-mesh): 15 min on 16 vCPUs (AMD EPYC).", "Together these used 4.0 vCPU-hours."]}}